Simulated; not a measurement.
{"material": "amorphous LaAlO₃", "defect": "F in place of O", "method": "These results are calculated by density functional theory, in the hybrid HSE06 unless a key names another functional. The film is modelled by 6 periodic cells, with no surface, which were chosen from 8 for a low energy and a wide gap. First the learned potential PET-MAD-S 1.6 quenched them from the melt at about 60 K/ps, with springs to keep hot anions from pairing. r²SCAN then aged each by keeping whichever of over 100 local disturbances lowered it, and r²SCAN+rVV10 relaxed it to zero stress. Plain r²SCAN then relaxed its atoms once more. Each site is a random O atom of a cell. The film only relaxes about the defect, and isn't melted or annealed with it, so an impurity that was there during growth may be bonded otherwise. Our plane-wave PAW DFT code relaxed each charge at fixed volume and spin, first in r²SCAN (500 eV) from distorted starts and from the neighbouring charges' structures, and then in HSE06 (450 eV) from the best of those, at the k-point (¼, ¼, ¼), with Γ too for the band edges. Spin–orbit coupling and zero-point motion are left out. Charged cells have Kumagai and Oba's correction, and vertical levels that of Gake et al., both in our own code, with the film's dielectric constants from perturbation theory in r²SCAN, at Γ in one to three of its cells.", "known_error": "In our tests, mostly on vacancies, H and main-group guests in oxides and nitrides, a site's thermodynamic level in HSE06 moved by 0.05 eV in VASP at the same structures (root mean square), by 0.2 in a cell four times as large, and by 0.2 with 60% more starts, which moved a mean of six sites by 0.1. Most hardly moved, and a few by 1 eV or more. Those starts moved HSE06's vertical levels by 0.4 eV, and formation energies in both HSE06 and r²SCAN by 0.2, apart from two sites in Si₃N₄. Where we compared them, HSE06's gaps of such cells lay from about 1.5 eV under measured ones (SiO₂ and AlN) to about 1 over (Nb₂O₅), so whether a level near an edge is in a real film's gap isn't settled.", "check_against_measurements": "In HSE06, eleven vertical levels in amorphous oxides were 0.9 eV from measured absorption, photoemission and detrapping energies (root mean square), which misses our bar of 0.6, though an absorption also has the attraction that these leave out. The error in a change was 1.2 eV, against 2.1 for predicting none. HSE06's thermodynamic levels in two silicate glasses failed against redox potentials in melts: under 80% of pairs were in order, and changes were worse than predicting none. A melt compensates each charge and these cells don't, and the errors follow the defect's charge, by about 1 eV for each unit.", "definitions": "A level is the Fermi level at which two relaxed charges are equal in energy, whatever barrier lies between them. A vertical level keeps the atoms of its first charge, and has no attraction between electron and hole. Each method's edges are its own highest filled and lowest empty levels of the same cell with nothing added. They can be tail states, and they and the film's own traps can lie on the miscoordinated atoms that a fast quench leaves. U is the level at which a charge gains an electron less that at which it loses one. It is given only at sites where every carrier is on or beside the defect, so its mean needn't be the difference of the mean levels. A carrier counts as spread if under about half of it lies in a sphere of 15 atoms' volume. So small a cell can't hold a shallow, hydrogen-like state. A state with no unpaired electron is spin-restricted. Each method has its own state of each charge, which is the lowest that it found, except that one with a spread carrier has to be 0.7 eV lower to count, and one with a carrier trapped elsewhere 0.5 eV. Charges that weren't tried can be lower, as the film itself can trap further carriers. A bond is any contact within 0.45 Å of the covalent radii's sum that no third atom bridges at over 80°. Formation energies have the Fermi level at the method's own valence edge, and exchange atoms with F₂ molecules and O₂ molecules. They leave out what the glass itself gained, where undoing the defect shows a gain. An atom's spin or share is that in its Voronoi cell.", "charges_tried": ["+1", "0", "−1"], "site": "3 of 6", "place_angstrom": [0.45, 6.73, 3.13], "bonds_of_the_O_that_was_there_in_r2scan": "Al at 1.72, Al at 1.74, La at 3.09 Å", "the_host_cells_atoms_by_number_of_bonds_in_r2scan": {"Al": {"4": 19, "5": 2}, "La": {"6": 5, "7": 14, "8": 1, "9": 1}, "O": {"3": 23, "4": 38, "5": 2}}, "structure_before_relaxing_made_from_the_r2scan_host": {"lattice_angstrom": [[11.332, 0.289, -0.009], [0.288, 11.696, -0.043], [-0.014, -0.048, 11.391]], "positions_angstrom": {"Al1": [4.22, 6.89, 7.41], "Al2": [6.36, 9.76, 7.39], "Al3": [9.14, 10.61, 2.64], "Al4": [6.61, 5.69, 11.42], "Al5": [6.02, 2.15, 4.17], "Al6": [5.39, 3.03, 1.18], "Al7": [9.27, 9.07, 5.25], "Al8": [6.73, 0.78, 8.24], "Al9": [10.69, 9.24, 0.41], "Al10": [2.46, 10.74, 2.76], "Al11": [7.41, 11.11, 5.25], "Al12": [1.83, 2.21, 9.28], "Al13": [9.64, 5.77, 4.71], "Al14": [2.27, 3.76, 0.57], "Al15": [2.52, 9.67, 0.08], "Al16": [8.37, 2.14, 6.21], "Al17": [7.69, 10.4, 10.29], "Al18": [0.33, 8.42, 3.4], "Al19": [1.83, 5.72, 2.81], "Al20": [10.42, 1.6, 8.35], "Al21": [4.08, 7.48, 1.73], "La22": [7.16, 7.53, 2.71], "La23": [0.74, 7.24, 6.71], "La24": [10.28, 5.28, 1.05], "La25": [4.07, 8.84, 4.82], "La26": [1.41, 10.44, 8.62], "La27": [11.18, 1.09, 0.65], "La28": [5.16, 8.24, 10.09], "La29": [1.58, 6.44, 10.12], "La30": [5.7, 11.02, 2.06], "La31": [7.32, 6.85, 6.57], "La32": [8.86, 7.44, 9.9], "La33": [4.57, 4.0, 8.62], "La34": [3.71, 0.55, 6.22], "La35": [1.33, 3.65, 6.16], "La36": [4.19, 0.34, 10.24], "La37": [10.05, 4.83, 7.87], "La38": [11.36, 0.13, 5.2], "La39": [4.44, 5.01, 4.81], "La40": [2.5, 2.06, 3.14], "La41": [8.19, 2.7, 10.36], "La42": [8.75, 2.63, 3.09], "O43": [0.9, 5.41, 8.15], "O44": [11.14, 5.66, 5.6], "O45": [5.4, 5.62, 7.05], "O46": [6.68, 6.4, 9.81], "O47": [0.99, 8.23, 8.74], "O48": [1.59, 5.32, 1.06], "O49": [2.4, 3.65, 10.2], "O50": [7.17, 2.9, 5.22], "O51": [5.68, 11.31, 8.11], "O52": [2.44, 10.52, 6.48], "O53": [1.12, 2.66, 1.25], "O54": [5.78, 10.42, 5.69], "O55": [2.11, 4.34, 3.9], "O56": [7.66, 9.73, 2.36], "O57": [4.38, 2.38, 4.61], "O58": [1.89, 9.23, 3.41], "O59": [7.91, 9.44, 6.34], "O60": [3.21, 10.84, 1.17], "O61": [9.77, 1.91, 5.15], "O62": [5.22, 8.37, 7.45], "O63": [3.37, 9.92, 9.95], "O64": [4.96, 8.77, 2.56], "O65": [3.75, 3.53, 1.46], "O66": [8.91, 7.47, 4.58], "O67": [0.89, 0.22, 2.89], "O68": [9.0, 2.55, 7.82], "O69": [10.5, 9.46, 2.22], "O70": [1.67, 1.52, 5.32], "O71": [3.71, 6.55, 9.04], "O72": [6.22, 3.98, 11.37], "O73": [3.38, 6.54, 3.02], "O74": [3.4, 4.09, 6.66], "O75": [10.83, 7.5, 11.33], "O76": [9.23, 0.47, 2.06], "O77": [9.17, 9.74, -0.37], "O78": [10.13, 1.41, 10.04], "O79": [1.7, 0.75, 10.23], "O80": [11.07, 11.86, 7.42], "O81": [11.04, 9.12, 5.07], "O82": [8.59, 5.1, 5.97], "O83": [5.89, 6.99, 4.61], "O84": [8.08, 6.33, 0.85], "O85": [9.42, 4.93, 10.08], "O86": [7.49, 0.6, 6.64], "O87": [9.46, 3.07, 0.93], "O88": [0.76, 9.86, 11.37], "O89": [0.43, 2.48, 8.23], "O90": [7.25, 9.23, 8.97], "O91": [6.58, 0.5, 3.95], "O92": [6.18, 2.37, 8.69], "O93": [3.1, 7.04, 6.08], "O94": [3.8, 11.29, 3.76], "O95": [7.56, 0.32, 9.71], "O96": [3.06, 8.03, 0.41], "O97": [5.42, 6.73, 0.87], "O98": [9.02, 10.65, 4.44], "O99": [5.25, 1.35, 0.69], "O100": [9.46, 4.92, 3.2], "O101": [3.29, 1.79, 8.36], "O102": [9.52, 7.13, 7.76], "O103": [6.15, 10.3, -0.23], "O104": [6.32, 3.06, 2.68], "F105": [0.45, 6.73, 3.13]}}, "gap_in_hse06_ev": 5.32, "gap_in_r2scan_ev": 4.25, "levels": [{"charges": "+1/0", "above_valence_edge_in_hse06_ev": 4.56, "below_conduction_edge_in_hse06_ev": 0.76, "above_valence_edge_in_r2scan_ev": 3.65, "notes_on_hse06": ["Here a carrier lies mainly on the film's atoms beyond the defect's first neighbours at charge 0, in a trap that the film has anyway or that the defect made."]}, {"charges": "0/−1", "above_valence_edge_in_hse06_ev": 4.09, "below_conduction_edge_in_hse06_ev": 1.23, "above_valence_edge_in_r2scan_ev": 3.35, "notes_on_hse06": ["Here a carrier lies mainly on the film's atoms beyond the defect's first neighbours at charge 0 and −1, in a trap that the film has anyway or that the defect made."]}, {"charges": "+1/−1", "above_valence_edge_in_hse06_ev": 4.33, "below_conduction_edge_in_hse06_ev": 1.0, "above_valence_edge_in_r2scan_ev": 3.5, "notes_on_hse06": ["Here a carrier lies mainly on the film's atoms beyond the defect's first neighbours at charge −1, in a trap that the film has anyway or that the defect made."]}], "states_in_hse06": [{"charge": "+1", "unpaired_electrons": 0, "lowest_of_the_charges_tried_at_fermi_levels": "below 4.33 eV", "formation_energy_in_hse06_ev": -3.18, "formation_energy_in_r2scan_ev": -2.35, "correction_included_in_hse06_ev": 0.13, "bonds_of_the_added_F": "Al at 1.78, Al at 1.85 Å", "other_minima": [{"uncorrected_energy_over_this_in_hse06_ev": 0.3, "unpaired_electrons": 0}], "unpaired_electrons_tried_in_either_method": [0], "starts": {"HSE06": 2, "r²SCAN": 8}, "largest_force_ev_per_angstrom": 0.042, "relaxed_positions_of_atoms_that_moved_over_0.15_angstrom": {"Al19": [1.97, 5.61, 2.75], "F105": [0.62, 6.82, 3.12]}}, {"charge": "0", "unpaired_electrons": 1, "carriers": "some trapped elsewhere in the film", "formation_energy_in_hse06_ev": 1.38, "formation_energy_in_r2scan_ev": 1.3, "bonds_of_the_added_F": "Al at 1.79, Al at 1.84 Å", "atoms_with_most_spin": [{"atom": "La37", "spin": 0.31, "from_the_added_atom_angstrom": 5.6, "bonds": "O at 2.31, O at 2.32, O at 2.34, O at 2.46, O at 2.74, O at 2.81 Å"}, {"atom": "La32", "spin": 0.22, "from_the_added_atom_angstrom": 5.8, "bonds": "O at 2.36, O at 2.47, O at 2.52, O at 2.55, O at 2.57, O at 2.76 Å"}, {"atom": "La31", "spin": 0.16, "from_the_added_atom_angstrom": 5.8, "bonds": "O at 2.25, O at 2.34, O at 2.37, O at 2.57, O at 2.67, O at 2.73, O at 2.73 Å"}], "other_minima": [{"uncorrected_energy_over_this_in_hse06_ev": 0.28, "unpaired_electrons": 1}, {"uncorrected_energy_over_this_in_hse06_ev": 0.57, "unpaired_electrons": 1}, {"uncorrected_energy_over_this_in_hse06_ev": 0.79, "unpaired_electrons": 1}], "unpaired_electrons_tried_in_either_method": [1], "starts": {"HSE06": 4, "r²SCAN": 20}, "largest_force_ev_per_angstrom": 0.026, "relaxed_positions_of_atoms_that_moved_over_0.15_angstrom": {"Al3": [9.18, 10.59, 2.79], "Al7": [9.37, 8.91, 5.57], "Al19": [1.96, 5.6, 2.73], "La24": [10.16, 5.22, 0.9], "La32": [8.96, 7.53, 9.54], "La37": [9.9, 4.83, 7.8], "O43": [0.61, 5.54, 8.27], "O46": [6.83, 6.59, 9.92], "O59": [7.7, 9.41, 6.24], "O74": [3.27, 4.17, 6.72], "O76": [9.35, 0.44, 2.24], "O84": [8.07, 6.24, 1.04], "O98": [9.09, 10.55, 4.59], "O100": [9.68, 4.89, 3.19], "O102": [9.7, 7.96, 7.12], "F105": [0.62, 6.81, 3.08]}}, {"charge": "−1", "unpaired_electrons": 0, "carriers": "some trapped elsewhere in the film", "lowest_of_the_charges_tried_at_fermi_levels": "above 4.33 eV", "formation_energy_in_hse06_ev": 5.47, "formation_energy_in_r2scan_ev": 4.65, "correction_included_in_hse06_ev": 0.15, "bonds_of_the_added_F": "La at 2.46, La at 2.51, La at 2.61 Å", "shortest_new_or_shortened_unbridged_contacts_between_the_films_cations": ["Al18–Al19 at 2.81 Å"], "trapped_pairs": [{"what": "a pair of electrons", "mainly_on": [{"atom": "Al18", "share": 0.33, "from_the_added_atom_angstrom": 5.5, "bonds": "O at 1.80, O at 1.83, O at 1.86, Al at 2.81 Å"}, {"atom": "Al19", "share": 0.29, "from_the_added_atom_angstrom": 3.6, "bonds": "O at 1.78, O at 1.80, O at 1.84, Al at 2.81 Å"}]}], "other_minima": [{"uncorrected_energy_over_this_in_hse06_ev": 0.51, "unpaired_electrons": 0, "carriers": "on or beside the defect"}], "unpaired_electrons_tried_in_either_method": [0, 2], "starts": {"HSE06": 2, "r²SCAN": 21}, "largest_force_ev_per_angstrom": 0.013, "relaxed_positions_of_atoms_that_moved_over_0.15_angstrom": {"Al3": [9.22, 10.53, 2.84], "Al4": [6.75, 5.79, 11.34], "Al7": [9.35, 8.89, 5.64], "Al13": [9.5, 5.81, 4.79], "Al16": [8.37, 1.96, 6.26], "Al18": [0.43, 8.26, 3.4], "Al19": [1.78, 5.87, 2.79], "La24": [10.13, 5.27, 1.0], "La26": [1.58, 10.43, 8.49], "La31": [7.14, 6.91, 6.49], "La32": [9.04, 7.62, 9.58], "La33": [4.41, 3.94, 8.51], "La35": [1.07, 3.5, 5.87], "La37": [9.93, 4.68, 7.94], "La39": [4.26, 5.04, 4.82], "La42": [8.98, 2.64, 3.23], "O43": [0.41, 5.61, 8.45], "O46": [6.88, 6.59, 9.76], "O50": [7.32, 2.82, 5.19], "O52": [2.52, 10.47, 6.36], "O53": [1.3, 2.5, 1.06], "O59": [7.7, 9.42, 6.31], "O61": [9.83, 1.77, 5.34], "O74": [3.05, 4.17, 6.66], "O76": [9.38, 0.39, 2.29], "O81": [11.12, 8.98, 5.05], "O82": [8.52, 5.18, 6.14], "O85": [9.2, 4.87, 10.06], "O97": [5.49, 6.82, 0.77], "O98": [9.09, 10.52, 4.65], "O100": [9.3, 5.08, 3.22], "O102": [9.63, 7.9, 7.23], "O104": [6.43, 2.96, 2.63], "F105": [0.05, 2.8, 3.58]}}]}